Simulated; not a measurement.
{"formula": "AmTiSiO5", "space_group": "Cc", "property": "relaxed structure and formation energy", "method": {"name": "r²SCAN+U (U = 1.4 eV on Ti)", "program": "dft", "known_error": "On oxides and halides with a U in our tests, it missed measured formation enthalpies by 0.03 eV per atom and volumes by 1% on average."}, "notes": ["DFT took every step of the relaxation. No distortion of lower symmetry was looked for, except any that an order of spins or orbitals brings, so the crystal may be unstable against one.", "The values with spin–orbit coupling rest on a further run, with no atom moved and the spins started along c. All the others leave it out. With Pa to Cm we haven't tested the coupling's effect on the formation energy against measurement, and it can differ much between functionals and between programs.", "The hull is built from a list of measured and predicted phases of these elements, in the same method. Most of those were relaxed by a learned potential and then loosely by DFT, which in a few left the potential's cell as it was.", "The energies of the metals with a U, and of O₂, F₂ and Cl₂, each have a shift that is fitted to measured formation enthalpies.", "The density takes Am's mass number as 243.", "A label such as O1 counts that element's sites, in the structure's order.", "Nearly all the compounds of Am from which the hull is built are copies of like elements' compounds, so a missing competing phase is likelier than usual.", "A partly filled 5f shell has several states in r²SCAN, and a calculation can end in one that is up to 0.1 eV per atom above the lowest, with another gap and another ranking of the magnetic orders. An order of the 5f electrons can distort a crystal far more here than it really does: in our tests it strained a cubic one by 3.5%. In our tests against measurement, r²SCAN bound trivalent americium too weakly, by about 0.8 eV for each Am atom, and tetravalent by 0.4. So it can make americium divalent where it really isn't.", "The moments on americium are the spins alone, without the orbital moment. In trivalent americium, the usual kind, the orbital moment cancels the spin, so americium may really have no moment.", "Americium has no stable isotope, so this crystal is radioactive.", "r²SCAN+U can choose the wrong magnetic order, or give one to a crystal that really has none."], "caution": "Some of these results are doubtful; see the notes after them.", "structure": {"cell": {"a": 6.664, "b": 9.005, "c": 7.039, "beta": 112.85}, "sites": [["Am", "4a", 0, 0.1643, 0], ["Ti", "4a", 0.0087, 0.4963, 0.2729], ["Si", "4a", 0.0063, 0.1819, 0.5217], ["O", "4a", 0.0084, 0.4233, 0.0219], ["O", "4a", 0.1086, 0.2826, 0.3888], ["O", "4a", 0.1819, 0.0719, 0.6897], ["O", "4a", 0.3277, 0.4311, 0.8605], ["O", "4a", 0.4002, 0.2122, 0.1479]], "relaxed_in": "r²SCAN+U (U = 1.4 eV on Ti)", "before_relaxation": {"source": "a guess, made by putting other elements into another crystal's structure, with its cell estimated from like compounds, by learned potentials and a fit to DFT's volumes", "space_group": "C2/c", "cell": {"a": 6.728, "b": 8.935, "c": 7.162, "beta": 113.68}, "sites": [["Am", "4e", 0, 0.3316, 0.25], ["Ti", "4a", 0, 0, 0], ["Si", "4e", 0, 0.6829, 0.25], ["O", "4e", 0, 0.0665, 0.25], ["O", "8f", 0.098, 0.2129, 0.616], ["O", "8f", 0.1848, 0.4292, 0.9095]]}}, "values": {"formation_energy_eV_per_atom": -3.281, "energy_above_hull_meV_per_atom": 0, "band_gap_eV": 0.38, "gap_is_direct": false, "least_direct_gap_eV": 0.45, "density_g_per_cm3": 6.81, "volume_Å3_per_atom": 12.16, "magnetic_order": "antiferromagnetic", "kind_of_order_is_decided_in_this_method": false, "net_moment_μB_per_formula_unit": 0.0, "formation_energy_with_spin_orbit_eV_per_atom": -3.291, "band_gap_with_spin_orbit_eV": 0.38, "dimensions_of_bonding": 3, "is_polar": true, "nearest_neighbours_Å": {"Si–O": 1.63, "Ti–O": 1.88, "Am–O": 2.34}, "neighbours": {"Am": "9 O at 2.34 to 3.28 Å and 1 Si at 3.12 Å [1 more O at 3.63 Å]", "Ti": "6 O at 1.88 to 2.14 Å [TiO₆ octahedron, uneven bonds, angles 85 to 96°]", "Si": "4 O (1 at 1.63 and 3 at 1.64 Å) [SiO₄ tetrahedron, angles 104 to 114°]", "O1": "2 Ti at 1.88 and 1.90 Å (137° apart) and 1 Am at 2.34 Å", "O2 and O3": "1 Si at 1.63 to 1.64 Å, 1 Ti at 2.10 to 2.12 Å (Si–O–Ti 126 to 138°) and 2 Am (1 at 2.46 to 2.55 and 1 at 2.76 to 3.00 Å)", "O4": "1 Si at 1.64 Å, 1 Ti at 2.08 Å (Si–O–Ti 142°) and 2 Am at 2.41 and 3.28 Å", "O5": "1 Si at 1.64 Å, 1 Ti at 2.14 Å (Si–O–Ti 127°) and 2 Am at 2.50 and 2.56 Å"}, "shortest_distances_of_other_pairs_Å": {"Ti–Si": 3.33, "Am–Ti": 3.36, "Ti–Ti": 3.52, "Si–Si": 3.99}, "lowest_mixture_of_other_formulas": [{"formula": "AmTiO3", "space_group": "Pnma", "share_of_atoms": 0.625, "formation_energy_eV_per_atom": -3.351, "structure_is_by_analogy": true}, {"formula": "SiO2", "space_group": "P3_221", "share_of_atoms": 0.375, "formation_energy_eV_per_atom": -3.12, "structure_is_from": "the Materials Project"}], "energy_above_that_mixture_meV_per_atom": -16}, "notes_on_the_results": {"notes": ["The crystal's relaxation began in space group C2/c with 16 atoms in the primitive cell, and didn't keep that symmetry.", "Through its 9 O, Am shares edges with 4 Am, 4 Ti and 3 Si, and corners with 2 Ti and 2 Si. Through its 6 O, Ti shares edges with 4 Am, and corners with 2 Am, 2 Ti (Ti–O–Ti 137°) and 4 Si. Through its 4 O, Si shares edges with 3 Am, and corners with 2 Am and 4 Ti.", "The formation energy is relative to distorted double hcp Am (antiferromagnetic in r²SCAN, unlike the real metal), Ti's fitted energy, diamond Si and O₂'s fitted energy.", "No other structure of this formula was found to lie lower.", "The magnetic order is undecided, since the lowest states are too close to rank with confidence.", "The gap depends on the order: in r²SCAN+U and on the same k-points, another state, with a net moment of 7.0 μB per formula unit, has a gap that is 0.16 eV narrower.", "Occupations of the d shells' natural orbitals, out of 1 for each spin, with U = 1.4 eV on Ti: Ti, majority 0.71, 0.28, 0.19, 0.15, 0.13 and minority 0.26, 0.19, 0.13, 0.12, 0.07.", "The electrons with a U may settle in several states, and this is the lowest that a search found in this cell.", "The band gap is indirect, from the zone-boundary point k = (0.5, 0.5, 0) to the zone-boundary point k = (0.5, 0.5, −0.5). The least direct gap lies at the zone-boundary point k = (0.5, 0.5, 0). r²SCAN puts the filled 5f levels of americium too high and the empty ones too low, so the real gap may be much wider than r²SCAN's, as it was by 1.5 to 2 eV in our tests of three dioxides. Here k is in the reciprocal axes of the conventional cell.", "Spin–orbit coupling changes the gap by at most a third, and on average narrows the direct gaps by under a third of the least one, so the bands are taken not to be inverted by it."]}, "run_times": {"relaxation_and_ground_state": ["r²SCAN+U single point, 6 runs (16 atoms, spin-polarised): from 43 s to 96 s (both of those: 48 k-points) on 4 vCPUs (Intel Xeon), summing to 6.8 min.", "r²SCAN+U single point, 53 runs (spin-polarised): from 15 s (16 atoms, 160 k-points, light settings) to 11 min (64 atoms, 60 k-points, light settings) on 16 vCPUs, summing to 79 min.", "r²SCAN+U search for the lowest filling of the orbitals, 3 runs (16 atoms, 18 k-points, spin-polarised, light settings): 38 s to 2.6 min each on 4 vCPUs (Intel Xeon), summing to 5.2 min.", "r²SCAN+U relaxation, 10 runs (spin-polarised): from 99 s (16 atoms, 245 k-points, 8 steps) to 18 min (32 atoms, 48 k-points, 16 steps) on 16 vCPUs, summing to 71 min.", "r²SCAN+U single point with band energies, 3 runs (16 atoms, spin-polarised): from 53 s (72 k-points, bands at 21 k-points) to 8.0 min (504 k-points, bands at 367 k-points) on 16 vCPUs (Intel Xeon), summing to 13 min.", "r²SCAN+U+SOC single point with band energies, 2 runs (16 atoms, 72 k-points): 6.1 min (bands at 21 k-points) and 33 min (with a search for the band edges over many further k-points) on 16 vCPUs (Intel Xeon).", "Together these used 55 vCPU-hours."]}}